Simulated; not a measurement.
{"formula": "Cr4Rh4Ir5", "space_group": "I4/m", "property": "relaxed structure and formation energy", "method": {"name": "r²SCAN", "program": "dft", "known_error": "On magnetic metals in our tests, it missed measured formation enthalpies by 0.08 eV per atom and volumes by 2% on average. Its competing phases and elements may have used any of our builds. Put on one zero, their energies agreed within 0.13 meV per atom in nine of ten, but about one magnetic run in fifty ended in another state."}, "notes": ["A learned potential took the relaxation's first steps, and DFT finished it. No distortion of lower symmetry was looked for, except any that an order of spins or orbitals brings, so the crystal may be unstable against one.", "The values with spin–orbit coupling rest on a further run, with no atom moved and the spins started along c. All the others leave it out.", "The hull is built from a list of measured and predicted phases of these elements, in the same method. Most of those were relaxed by a learned potential and then loosely by DFT, which in a few left the potential's cell as it was.", "In our tests the cohesive energies of 22 transition metals missed by 0.4 eV per atom on average, and a compound carries its elements' errors in proportion.", "The states at the Fermi level are averaged over about 0.1 eV.", "A label such as Ir1 counts that element's sites, in the structure's order.", "The formation energy is relative to antiferromagnetic bcc Cr, fcc Rh and fcc Ir.", "Our list of phases has no other structure of this formula, so none was compared.", "r²SCAN puts the magnetic metals Cr, Fe and Co too low in energy beside many of their compounds, so one that has been made can seem unstable, most of all where that element is among its competing phases. In our tests, the formation energies of CoSb, Co₂P, Zr₂Co, HfCo₂, FeGe, FeSi and Cr₃Si lay about 0.1 to 0.2 eV per atom above measured ones, but those of Pt's alloys with Cr or Fe (CrPt₃, FePt, FePt₃ and Fe₃Pt) lay about as far below.", "r²SCAN can give a metal moments that are too large, or that the real one lacks, and can choose the wrong order."], "structure": {"cell": {"a": 9.681, "c": 3.8}, "sites": [["Cr", "8h", 0.1501, 0.2274, 0], ["Rh", "8h", 0.0809, 0.6158, 0], ["Ir", "2a", 0, 0, 0], ["Ir", "8h", 0.3068, 0.4583, 0]], "relaxed_in": "r²SCAN", "before_relaxation": {"source": "a calculated one from the Alexandria database", "space_group": "I4/m", "cell": {"a": 9.694, "c": 3.811}, "sites": [["Cr", "8h", 0.147, 0.2301, 0], ["Rh", "8h", 0.085, 0.6185, 0], ["Ir", "2a", 0, 0, 0], ["Ir", "8h", 0.3067, 0.4545, 0]]}}, "values": {"formation_energy_eV_per_atom": -0.19, "energy_above_hull_meV_per_atom": 20, "cohesive_energy_eV_per_atom": 5.68, "band_gap_eV": 0.0, "states_at_fermi_level_per_eV_per_atom": 0.71, "unenhanced_sommerfeld_coefficient_mJ_per_K2_per_mol_of_atoms": 1.68, "density_g_per_cm3": 14.74, "volume_Å3_per_atom": 13.7, "magnetic_order": "antiferromagnetic", "kind_of_order_is_decided_in_this_method": true, "net_moment_μB_per_formula_unit": 0.0, "formation_energy_with_spin_orbit_eV_per_atom": -0.192, "band_gap_with_spin_orbit_eV": 0.0, "states_at_fermi_level_with_spin_orbit_per_eV_per_atom": 0.73, "dimensions_of_bonding": 3, "is_polar": false, "nearest_neighbours_Å": {"Cr–Ir": 2.64, "Rh–Ir": 2.67}, "neighbours": {"Cr": "6 Ir at 2.64 to 2.70 Å, 4 Rh (1 at 2.67, 2 at 2.68 and 1 at 2.70 Å) and 2 Cr at 2.75 Å [cuboctahedron]", "Rh": "3 Ir (1 at 2.67 and 2 at 2.68 Å), 4 Cr (1 at 2.67, 2 at 2.68 and 1 at 2.70 Å) and 5 Rh (4 at 2.71 and 1 at 2.73 Å) [cuboctahedron]", "Ir1": "4 Cr at 2.64 Å and 8 Ir at 2.70 Å [cuboctahedron]", "Ir2": "5 Cr (2 at 2.65, 2 at 2.68 and 1 at 2.70 Å), 3 Rh (1 at 2.67 and 2 at 2.68 Å) and 4 Ir (2 at 2.70 and 2 at 2.71 Å) [cuboctahedron]"}, "lowest_mixture_of_other_formulas": [{"formula": "CrRh3", "space_group": "Pm-3m", "share_of_atoms": 0.41, "formation_energy_eV_per_atom": -0.155, "structure_is_from": "the Materials Project"}, {"formula": "CrIr3", "space_group": "Pm-3m", "share_of_atoms": 0.359, "formation_energy_eV_per_atom": -0.249, "structure_is_from": "the Materials Project"}, {"formula": "CrIr", "space_group": "Pmma", "share_of_atoms": 0.231, "formation_energy_eV_per_atom": -0.249, "structure_is_by_analogy": true}], "energy_above_that_mixture_meV_per_atom": 20}, "run_times": {"relaxation_and_ground_state": ["The learned potential PET-OMat, first guess at the structure, which DFT may not use (13 atoms): 9 s on 4 vCPUs (AMD EPYC).", "r²SCAN single point (13 atoms, 48 k-points, spin-polarised): 40 s on 4 vCPUs (Intel Xeon).", "r²SCAN single point (13 atoms, 320 k-points, spin-polarised, light settings): 14 s on 16 vCPUs (AMD EPYC).", "r²SCAN relaxation, 2 runs (spin-polarised, 6 steps): 33 s (26 atoms, 108 k-points) and 45 s (13 atoms, 320 k-points) on 16 vCPUs (Intel Xeon).", "r²SCAN single point (13 atoms, 320 k-points, light settings): 25 s on 4 vCPUs (Intel Xeon).", "r²SCAN single point, 13 runs (spin-polarised): from 11 s (13 atoms, 320 k-points, light settings) to 72 s (26 atoms, 252 k-points) on 16 vCPUs, summing to 7.3 min.", "r²SCAN single point with band energies (26 atoms, 252 k-points, bands at 103 k-points, spin-polarised): 3.2 min on 16 vCPUs (Intel Xeon).", "r²SCAN single point with density of states (26 atoms, 72 k-points, 576-point k-mesh for the density of states, spin-polarised): 31 s on 16 vCPUs (AMD EPYC).", "r²SCAN+SOC single point with density of states (26 atoms, 72 k-points, 576-point k-mesh for the density of states): 96 s on 16 vCPUs (AMD EPYC).", "Together these used 3.9 vCPU-hours."]}}